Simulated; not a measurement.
{"formula": "Ba2H3I", "space_group": "P-3m1", "property": "relaxed structure and formation energy", "method": {"name": "r²SCAN", "program": "dft", "known_error": "On compounds other than oxides and halides in our tests, it missed measured formation enthalpies by 0.06 eV per atom and volumes by 1.6% on average. Its competing phases and elements may have used any of our builds. Put on one zero, their energies agreed within 0.13 meV per atom in nine of ten, but about one magnetic run in fifty ended in another state."}, "notes": ["A learned potential took the relaxation's first steps, and DFT finished it. No distortion of lower symmetry was looked for, except any that an order of spins or orbitals brings, so the crystal may be unstable against one.", "The values with spin–orbit coupling rest on a further run, with no atom moved. All the others leave it out.", "The hull is built from a list of measured and predicted phases of these elements, in the same method. Most of those were relaxed by a learned potential and then loosely by DFT, which in a few left the potential's cell as it was.", "The formation energy leaves out zero-point energy, which matters with so much hydrogen.", "A label such as H1 counts that element's sites, in the structure's order.", "The formation energy is relative to bcc Ba, H₂ molecules and solid I₂.", "Our list of phases has no other structure of this formula, so none was compared.", "The gap in r²SCAN is typically 20 to 30% too narrow, by our tests."], "structure": {"cell": {"a": 4.511, "c": 8.094}, "sites": [["Ba", "2d", "1/3", "2/3", 0.184], ["H", "1a", 0, 0, 0], ["H", "2d", "1/3", "2/3", 0.8564], ["I", "1b", 0, 0, 0.5]], "relaxed_in": "r²SCAN", "before_relaxation": {"source": "a calculated one from the Materials Project", "space_group": "P-3m1", "cell": {"a": 4.536, "c": 8.12}, "sites": [["Ba", "2d", "1/3", "2/3", 0.1847], ["H", "1a", 0, 0, 0], ["H", "2d", "1/3", "2/3", 0.8561], ["I", "1b", 0, 0, 0.5]]}}, "values": {"formation_energy_eV_per_atom": -1.057, "energy_above_hull_meV_per_atom": 0, "cohesive_energy_eV_per_atom": 3.11, "band_gap_eV": 2.75, "gap_is_direct": false, "least_direct_gap_eV": 3.13, "density_g_per_cm3": 4.71, "volume_Å3_per_atom": 23.78, "magnetic_order": "none", "formation_energy_with_spin_orbit_eV_per_atom": -1.053, "band_gap_with_spin_orbit_eV": 2.75, "least_direct_gap_with_spin_orbit_eV": 3.09, "dimensions_of_bonding": 3, "is_polar": false, "nearest_neighbours_Å": {"Ba–H": 2.63, "H–H": 2.85, "Ba–I": 3.65}, "neighbours": {"Ba": "7 H (3 at 2.63, 1 at 2.65 and 3 at 3.00 Å) and 3 I at 3.65 Å", "H1": "6 H at 2.85 Å and 6 Ba at 3.00 Å", "H2": "4 Ba (3 at 2.63 and 1 at 2.65 Å)", "I": "6 Ba at 3.65 Å"}, "shortest_distances_of_other_pairs_Å": {"Ba–Ba": 3.96}, "lowest_mixture_of_other_formulas": [{"formula": "Ba7H12I2", "space_group": "P-6", "share_of_atoms": 0.7, "formation_energy_eV_per_atom": -0.872, "structure_is_from": "Alexandria"}, {"formula": "BaHI", "space_group": "P4/nmm", "share_of_atoms": 0.3, "formation_energy_eV_per_atom": -1.446, "structure_is_from": "the Materials Project"}], "energy_above_that_mixture_meV_per_atom": -13}, "notes_on_the_results": {"notes": ["Through its 7 H and 3 I, Ba shares faces with 9 Ba, edges with 3 Ba, and corners with 6 Ba.", "The relaxed crystal is itself among the listed phases, one from the Materials Project, and the Materials Project or the COD lists a sample in its space group.", "No moments survive from a start with parallel spins.", "The band gap is indirect, from A to L. The least direct gap lies at A."]}, "run_times": {"relaxation_and_ground_state": ["r²SCAN single point, 2 runs (6 atoms, 75 k-points): 5 s (spin-polarised) and 5 s on 4 vCPUs (AMD EPYC).", "r²SCAN relaxation, 2 runs (6 atoms): 7 s (75 k-points, 5 steps) and 7 s (320 k-points, 2 steps) on 4 vCPUs (AMD EPYC).", "r²SCAN single point with band energies, 2 runs (6 atoms, 75 k-points): 5 s (bands at 37 k-points) and 8 s (bands at 77 k-points) on 4 vCPUs (AMD EPYC).", "r²SCAN+SOC single point with band energies (6 atoms, 75 k-points, bands at 10 k-points): 7 s on 4 vCPUs (AMD EPYC).", "Together these used 2.9 vCPU-minutes."]}}